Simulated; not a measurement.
{"formula": "CaSnS2", "space_group": "P2_1/c", "property": "band gap", "method": {"name": "HSE06, without phonons or spin–orbit coupling, but for the values that name the coupling", "program": "dft", "known_error": "In our tests on 150 semiconductors to which it gave 1 to 4 eV, HSE06 missed the measured gap by 0.3 eV on average, and was up to about 1 eV too narrow in ionic ones."}, "notes": ["HSE06's band edges were sought on its k-mesh, at points where the ground state's bands lie at or near their edges, and where its own levels pointed to a narrower gap. So a place that symmetry doesn't fix is usually taken from those bands, and is only rough.", "The change that spin–orbit coupling makes to the gap is from HSE06 made self-consistent with it.", "Coordinates of k are in the reciprocal axes of the conventional cell."], "structure": {"cell": {"a": 5.816, "b": 11.506, "c": 5.811, "beta": 93.58}, "sites": [["Ca", "4e", 0.0191, 0.1267, 0.2676], ["Sn", "4e", 0.5068, 0.1244, 0.7915], ["S", "4e", 0.0538, 0.1234, 0.7664], ["S", "4e", 0.4802, 0.6474, 0.1575]], "relaxed_in": "r²SCAN", "starting_structure": "a calculated one from the Open Quantum Materials Database"}, "values": {"band_gap_eV": 1.32, "gap_type": "indirect", "valence_top_at": "near k = (0.47, 0.01, −0.37)", "conduction_bottom_at": "zone-boundary point k = (0.5, 0, 0)", "least_direct_gap_eV": 1.45, "least_direct_gap_at": "near k = (0.45, 0.01, −0.37)", "band_gap_with_spin_orbit_eV": 1.29, "least_direct_gap_with_spin_orbit_eV": 1.37}, "ground_state": {"method": "r²SCAN", "program": "dft", "energy_above_hull_meV_per_atom": 41, "band_gap_eV": 1.09, "band_gap_with_spin_orbit_eV": 1.07, "magnetic_order": "none"}, "run_times": {"this_property": ["HSE06 single point with band energies (16 atoms, 48 k-points, bands at 6 k-points): 26 s on 32 vCPUs (Intel Xeon).", "HSE06 single point with band energies (16 atoms, 12 k-points, bands at 2 k-points): 12 s on 16 vCPUs (Intel Xeon).", "HSE06+SOC single point with band energies (16 atoms, 12 k-points, bands at 2 k-points): 3.1 min on 32 vCPUs (Intel Xeon).", "Together these used 1.9 vCPU-hours."]}}